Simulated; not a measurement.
{"formula": "Ba2SiO2S2", "space_group": "P2_1/m", "property": "lattice thermal conductivity", "of": {"temperature_K": 300}, "method": {"name": "the phonons' Boltzmann equation with three-phonon, four-phonon and isotope scattering, and wave-like tunnelling between branches, on forces from r²SCAN", "program": "The DFT code, phono3py 4.13 and FourPhonon 1.3, with our own scripts for the force constants", "known_error": "In our test of r²SCAN near 300 K on 44 crystals that are bonded in three dimensions, it lay typically 13% above single crystals' measured values and 50% above polycrystals', and one in ten was off by a factor of 2."}, "notes": ["The crystal is taken as perfectly ordered, and any mixing of its elements on one kind of site, as in a solid solution, would usually lower the conductivity, and greatly if their masses differ widely.", "The conductivity is a mean over directions, for the perfect lattice as it is at 0 K, whether or not that survives to this temperature.", "The force constants were fitted to the forces in 100 randomly displaced supercells, with Born charges found by perturbation theory with r²SCAN.", "The strongest bonds set the cubic forces' share, which says little of a loosely held atom.", "The carriers' medians are weighted by the heat that each mode carries, and that of the free path needn't be the product of the other two. These medians follow whichever modes still carry the heat, so more scattering can raise them.", "Branches are counted from the lowest at each wavevector.", "The phonons' mesh has 567 wavevectors, and a listed mode's share of the heat is that of all its equivalent wavevectors together. The modes nearest Γ also stand for the longer waves that the mesh misses, so their shares, and those of the lowest frequencies, depend on the mesh.", "Tunnelling between branches is in the conductivity, and is left out of the shares of the heat and of the medians.", "An element's sites are numbered in the order in which the structure lists them.", "Wavevectors q are in the reciprocal axes of the conventional cell.", "The remaining notes are on the crystal's structure and ground state.", "The gap in r²SCAN is typically 20 to 30% too narrow, by our tests."], "values": {"conductivity_W_per_m_K": 2.3, "conductivity_by_axis_W_per_m_K": {"a": 1.8, "b": 3.2, "c": 1.7}, "principal_conductivities_W_per_m_K": [1.6, 1.9, 3.2], "isotopically_pure_conductivity_W_per_m_K": 2.3, "conductivity_in_100_nm_grains_W_per_m_K": 1.6, "conductivity_by_axis_within_one_100_nm_grain_W_per_m_K": {"a": 1.2, "b": 2.4, "c": 1.3}, "frequency_below_which_heat_is_carried_in_100_nm_grains_cm-1": {"50%": 48, "90%": 175}, "percent_of_heat_by_the_lowest_three_branches_in_100_nm_grains": 64, "lattice_thermal_diffusivity_mm2_per_s": 1.4, "isochoric_heat_capacity_MJ_per_m3_K": 1.56, "heat_carriers": {"median_free_path_nm": 27, "median_speed_km_per_s": 2.2, "median_lifetime_ps": 12, "percent_of_heat_capacity_that_carries_half_the_heat": 1.0}, "frequency_below_which_heat_is_carried_cm-1": {"50%": 39, "90%": 114}, "percent_of_heat_by_frequency_cm-1": {"0 to 50": 64, "50 to 100": 22, "100 to 150": 6, "150 to 200": 2, "200 to 250": 0, "250 to 300": 0, "300 to 350": 0, "over 350": 5}, "percent_of_heat_by_branch": {"1": 27, "2": 25, "3": 20, "4": 4, "5": 1, "6": 1, "7 to 42": 20}, "modes_that_carry_the_most_heat": [{"branch": 3, "at": "q = (1/9, 1/9, 0)", "equivalent_wavevectors": 4, "frequency_cm-1": 37, "speed_km_per_s": 4.4, "lifetime_ps": 26, "percent_of_heat": 3.4}, {"branch": 2, "at": "q = (0, 1/9, 0)", "equivalent_wavevectors": 2, "frequency_cm-1": 15, "speed_km_per_s": 2.4, "lifetime_ps": 130, "percent_of_heat": 3.0}, {"branch": 3, "at": "q = (0, 1/9, 0)", "equivalent_wavevectors": 2, "frequency_cm-1": 29, "speed_km_per_s": 4.8, "lifetime_ps": 29, "percent_of_heat": 2.7}, {"branch": 1, "at": "q = (1/9, 0, 0)", "equivalent_wavevectors": 2, "frequency_cm-1": 14, "speed_km_per_s": 2.3, "lifetime_ps": 130, "percent_of_heat": 2.7}, {"branch": 3, "at": "q = (1/9, 0, 0)", "equivalent_wavevectors": 2, "frequency_cm-1": 24, "speed_km_per_s": 3.9, "lifetime_ps": 39, "percent_of_heat": 2.3}, {"branch": 3, "at": "q = (0, 1/9, 1/7)", "equivalent_wavevectors": 4, "frequency_cm-1": 36, "speed_km_per_s": 4.2, "lifetime_ps": 17, "percent_of_heat": 2.0}, {"branch": 1, "at": "q = (1/9, 1/9, −1/7)", "equivalent_wavevectors": 4, "frequency_cm-1": 21, "speed_km_per_s": 2.3, "lifetime_ps": 44, "percent_of_heat": 1.6}, {"branch": 3, "at": "q = (0, 0, 1/7)", "equivalent_wavevectors": 2, "frequency_cm-1": 25, "speed_km_per_s": 4.0, "lifetime_ps": 24, "percent_of_heat": 1.5}], "heat_capacity_weighted_anharmonic_linewidth_percent_of_frequency": 2.7, "cubic_forces_at_classical_thermal_displacements_percent_of_harmonic": 17, "four_phonon_percent_of_heat_carrying_phonons_scattering": 8, "tunnelling_percent_of_conductivity": 6}, "structure": {"cell": {"a": 6.563, "b": 6.146, "c": 8.085, "beta": 108.3}, "sites": [["Ba", "2e", 0.1901, 0.25, 0.0265], ["Ba", "2e", 0.2257, 0.25, 0.5549], ["Si", "2e", 0.7896, 0.25, 0.2068], ["O", "4f", 0.0596, 0.5337, 0.7473], ["S", "2e", 0.5921, 0.25, 0.3718], ["S", "2e", 0.6354, 0.25, 0.9317]], "relaxed_in": "r²SCAN", "starting_structure": "a calculated one from the Open Quantum Materials Database"}, "ground_state": {"method": "r²SCAN", "program": "dft", "energy_above_hull_meV_per_atom": 110, "magnetic_order": "none"}, "notes_on_the_results": {"notes": ["The direction of the lowest principal value lies 25° from c.", "The conductivity would be 8% higher without four-phonon scattering, and unchanged in the relaxation-time approximation.", "Our own correction for the longest sound waves, which phono3py's mesh samples poorly, gives 13% of the conductivity.", "The grains' walls are taken to scatter every phonon. The conductivity in grains includes 0.13 W/(m K) of tunnelling, which was calculated again with the walls' scattering added to the modes' widths. The values by axis within one grain include tunnelling.", "Tunnelling isn't calculated again for the mean values without four-phonon scattering and with one isotope of each element, but is held at 0.12 W/(m K).", "By the fitted force constants, the lowest optical mode at Γ is 54 cm⁻¹, with 87% of its kinetic energy on Ba (55% on Ba1 and 32% on Ba2); and the lowest mode of the waves that double the cell, at q = (0, 0, 1/2), is 38 cm⁻¹, moving the atoms mostly along b, with 72% of its kinetic energy on Ba (65% on Ba1) and 15% on S (11% on S2). Under 40 cm⁻¹ the fit can be off by tens of cm⁻¹, and can hide a weak instability. A mode can be low because its atoms are heavy, so these shares needn't show which atom is held most loosely.", "A separate calculation of its harmonic spectrum, by frozen waves, found no imaginary mode at its own wavevectors."]}, "run_times": {"this_property": ["Drawing of randomly displaced supercells: 1 s on 4 vCPUs (Intel Xeon).", "r²SCAN single point, 38 runs: from 11 s (42 atoms, 2 k-points) to 33 s (70 atoms, 2 k-points) on 4 vCPUs (Intel Xeon), summing to 16 min.", "r²SCAN single point, 66 runs: from 5 s (42 atoms, 2×2×2 k-mesh) to 27 s (70 atoms, 4 k-points) on 16 vCPUs, summing to 11 min.", "r²SCAN DFPT permittivity and Born charges with their ground state (14 atoms, 36 k-points, further k-points of its own for the field's response): 15 s on 16 vCPUs (AMD EPYC).", "phono3py and FourPhonon, phonon Boltzmann transport with three-phonon scattering and randomly sampled four-phonon processes, after a fit of force constants to given forces (14 atoms, 567 three-phonon q-points): 4.3 min on 16 vCPUs (AMD EPYC).", "Together these used 5.2 vCPU-hours."]}}